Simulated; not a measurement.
{"formula": "Cs2Pa2PuTe6", "space_group": "C2/m", "property": "a calculation that gave no result", "of": {"calculation": "relaxation and ground state"}, "method": {"name": "r²SCAN+rVV10", "program": "dft"}, "structure": {"left_out_as_possibly_compressed": true, "relaxed_in": null, "starting_structure": "a calculated one from the Alexandria database"}, "notes_on_the_results": {"notes": ["It was stopped before it finished."]}, "run_times": {"relaxation_and_ground_state": ["The learned potential PET-OMat, first guess at the structure, which DFT may not use (11 atoms): 4 s on 4 vCPUs (AMD EPYC).", "r²SCAN+rVV10 single point (11 atoms, 3×3×3 k-mesh, spin-polarised): 6.1 min on 4 vCPUs (Intel Xeon).", "r²SCAN+rVV10 single point, 38 runs (light settings): from 44 s (11 atoms, 80 k-points, spin-polarised) to 59 min (22 atoms, 40 k-points, spin-polarised) on 16 vCPUs, summing to 8.8 h.", "r²SCAN+rVV10 single point, 3 runs (spin-polarised): from 37 min to 1.8 h (both of those: 22 atoms, 120 k-points) on 32 vCPUs (Intel Xeon), summing to 3.4 h.", "r²SCAN+rVV10 relaxation, with its SCF unconverged, 9 runs (spin-polarised): from 6.2 min (11 atoms, 96 k-points) to 50 min (22 atoms, 120 k-points) on 16 vCPUs (Intel Xeon), summing to 2.7 h.", "r²SCAN+rVV10 relaxation, 3 runs (spin-polarised): from 9.7 min (11 atoms, 245 k-points, 2 steps) to 45 min (11 atoms, 80 k-points, 8 steps) on 16 vCPUs (Intel Xeon), summing to 74 min.", "r²SCAN+rVV10 relaxation, 11 runs (spin-polarised): from 31 min (11 atoms, 96 k-points, 10 steps) to 3.3 h (22 atoms, 120 k-points, 6 steps) on 32 vCPUs (Intel Xeon), summing to 18 h.", "r²SCAN+rVV10 single point, with its SCF unconverged, 5 runs (spin-polarised): from 2.6 min (11 atoms, 84 k-points, light settings) to 51 min (22 atoms, 120 k-points) on 16 vCPUs (Intel Xeon), summing to 74 min.", "r²SCAN+rVV10 relaxation, stopped by an error (22 atoms, 120 k-points, spin-polarised): 17 min on 16 vCPUs (Intel Xeon).", "r²SCAN+rVV10 single point with band energies, with its SCF unconverged, 2 runs (11 atoms, 245 k-points, spin-polarised): 14 min (bands at 82 k-points) and 17 min (bands at 294 k-points) on 16 vCPUs (Intel Xeon).", "r²SCAN+rVV10 single point with band energies, 2 runs (11 atoms, 245 k-points, spin-polarised): 17 min (bands at 82 k-points) and 28 min (bands at 294 k-points) on 32 vCPUs (Intel Xeon).", "Together these used 946 vCPU-hours."]}}